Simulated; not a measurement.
{"formula": "AgIrTeO6", "space_group": "P-31c", "property": "magnetic ground state among collinear orders", "method": {"name": "r²SCAN", "program": "The DFT code, and the DFT code for spin–orbit coupling, in r²SCAN's locally collinear form", "known_error": "On insulators without a U in our tests, it told rightly whether a magnet has a net moment or is an antiferromagnet in 124 of 135, missed measured ordered moments by 0.4 μB on average, and gave an order to 9 of 22 that really have none. Its competing phases and elements may have used one too. Put on one zero, their energies agreed within 0.13 meV per atom in nine of ten, but about one magnetic run in fifty ended in another state."}, "notes": ["The moments are spins alone, and a site's is that within a sphere whose radius is about 0.4 of its atom's shortest bond. That holds only a third to three quarters of a 4d or 5d ion's spin.", "The values with spin–orbit coupling rest on a further run, with no atom moved and the spins started along c. All the others leave it out.", "The magnetic orders were compared without spin–orbit coupling, which is strong on Ir, and can change which is lowest."], "caution": "Some of these results are doubtful; see the notes after them.", "structure": {"cell": {"a": 5.224, "c": 9.811}, "sites": [["Ag", "2b", 0, 0, 0], ["Ir", "2c", "1/3", "2/3", 0.25], ["Te", "2d", "2/3", "1/3", 0.25], ["O", "12i", -0.0008, 0.3734, 0.1404]], "relaxed_in": "r²SCAN", "starting_structure": "a calculated one from the Alexandria database"}, "values": {"magnetic_order": "antiferromagnetic", "kind_of_order_is_decided_in_this_method": false, "net_moment_μB_per_formula_unit": 0.0, "site_moments_μB": {"Ir": [0.69, -0.69], "O": [0.1, -0.1]}, "with_spin_orbit": {"sizes_of_spin_moments_μB": {"Ir": 0.58}}, "without_it_on_the_same_k_points": {"sizes_of_spin_moments_μB": {"Ir": 0.7}}, "list_of_orders": [{"order": "the ground state's order (spins opposed in none of the Ir–Ir pairs at 5.22 Å and all at 5.76 Å)", "energy_meV_per_magnetic_atom": -26}, {"order": "spins opposed in 2/3 of the Ir–Ir pairs at 5.22 Å and 1/3 at 5.76 Å", "energy_meV_per_magnetic_atom": -13.2}, {"order": "spins opposed in 2/3 of the Ir–Ir pairs at 5.22 Å and 2/3 at 5.76 Å", "energy_meV_per_magnetic_atom": -10.6}, {"order": "parallel spins", "energy_meV_per_magnetic_atom": 0}]}, "ground_state": {"method": "r²SCAN", "program": "The DFT code, and the DFT code for spin–orbit coupling, in r²SCAN's locally collinear form", "energy_above_hull_meV_per_atom": 22}, "notes_on_the_results": {"notes": ["By their coarse meshes of k-points, the list's energies can be several meV off.", "The magnetic order is undecided, since the states that were compared may fill their orbitals differently. The values are for the one that ends lowest. Spins are parallel out to 5.22 Å, and opposed in all of the Ir–Ir pairs at 5.76 Å and in all at 7.77 Å. The spins form alternating (001) layers, 4.9 Å apart.", "This is the lowest state found from 20 collinear starts. The list's distances and energies, per Ir, are from rougher runs with fewer k-points, on one structure close to the final one. With the two compared states relaxed and with the full k-points, this state lies 25 meV per Ir below parallel spins.", "Parallel spins weren't found with it split alike, so the difference between the two isn't a coupling of spins alone.", "Without a U, the gap in r²SCAN of a compound with moments on an open d shell can be several times too narrow.", "The two runs' gaps are none with the coupling and 0.09 eV without it, where one under 0.05 eV counts as none. The run with the coupling was started afresh, and also from larger moments. The starts ended within 0.1 meV per atom of each other, and the first is given.", "With spin–orbit coupling, Ir's spin density can point many ways within each atom, and r²SCAN has no unique form for that. The run with it takes the locally collinear form, which follows the spin's direction at each point. The gap and Ir's spin can depend strongly on that choice, and on the code. The projected form, which is the DFT code's default and takes only the spin along one axis, tends to give narrower gaps, and the multicollinear form wider ones. None is known to be the most accurate.", "The integral of the spin density's size, whatever its direction, is 1.46 μB per formula unit with the coupling and 1.73 without it."]}}